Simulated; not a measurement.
{"formula": "Bi3TeBr7", "space_group": "P3m1", "property": "electric field gradients and quadrupole couplings", "method": {"name": "r²SCAN+rVV10", "program": "dft", "known_error": "In our tests on 74 crystals, 83 quadrupole couplings of various elements lay typically 10% from the measured ones, and within 25% four times in five, though small ones can be far off."}, "notes": ["The gradients are for atoms at rest. Vzz is the tensor's principal value of largest size. A coupling is the size of eQVzz/h, for the isotope's tabulated quadrupole moment Q (Stone, IAEA, INDC(NDS)-0833, 2021, and for Bi arXiv:2503.19488). A site's number counts its element's sites in the structure's order. The gradients are calculated with harder PAW data than usual, which can change the gradients at elements other than Bi by about a tenth.", "Spin–orbit coupling is left out, which can move the gradients at and beside Bi and Te. In our tests it moved some heavy elements' by next to nothing, and Bi's in Bi₂Se₃ by over half.", "The remaining notes are on the crystal's structure and ground state.", "Without spin–orbit coupling, the gap in r²SCAN+rVV10 of a compound of Pb, Bi or Po can be far wider than the real one, as it is in PbTe and Bi₂Te₃.", "With spin–orbit coupling a gap in r²SCAN+rVV10 is usually too narrow, so it needn't be nearer the real one than the gap without."], "structure": {"cell": {"a": 8.311, "c": 6.489}, "sites": [["Bi", "3d", 0.1639, 0.8361, 0], ["Te", "1a", 0, 0, 0.287], ["Br", "1b", "1/3", "2/3", 0.714], ["Br", "3d", 0.4982, 0.5018, 0.2456], ["Br", "3d", 0.8328, 0.1672, 0.7471]], "relaxed_in": "r²SCAN+rVV10", "starting_structure": "a calculated one, made by putting other elements into a structure from the Materials Project or the Crystallography Open Database and relaxing it with the learned potential PET-OMat"}, "values": {"sites": {"Bi": {"Vzz_1e21_V_per_m2": -41.5, "asymmetry": 0.02, "Vzz_axis": "along its bonds to Br and Te", "isotope": "209Bi", "quadrupole_coupling_size_MHz": 424, "highest_NQR_line_MHz": 70.6}, "Te": {"Vzz_1e21_V_per_m2": 5.63, "asymmetry": 0.0}, "Br1": {"Vzz_1e21_V_per_m2": 1.95, "asymmetry": 0.0, "isotope": "79Br", "quadrupole_coupling_size_MHz": 14.5, "highest_NQR_line_MHz": 7.27}, "Br2": {"Vzz_1e21_V_per_m2": -26.1, "asymmetry": 0.21, "isotope": "79Br", "quadrupole_coupling_size_MHz": 195, "highest_NQR_line_MHz": 98.0}, "Br3": {"Vzz_1e21_V_per_m2": -23.6, "asymmetry": 0.16, "isotope": "79Br", "quadrupole_coupling_size_MHz": 176, "highest_NQR_line_MHz": 88.6}}}, "ground_state": {"method": "r²SCAN+rVV10", "program": "dft", "energy_above_hull_meV_per_atom": 14, "magnetic_order": "none"}, "notes_on_the_results": {"notes": ["Among the atoms of Bi, Vzz lies along 3 different directions.", "By Löwdin's projections, Bi's p orbital along the axis of Vzz holds 0.82 electrons, and the two across it 0.67 each on average. These counts move charge from anions to cations, so they compare only between sites with like neighbours, and to about 0.03 electron. In our tests an imbalance of under 0.2 electron followed the gradient poorly."]}, "run_times": {"this_property": ["r²SCAN+rVV10 single point with electric field gradients (11 atoms, 150 k-points, 800 eV cutoff): 4.0 min on 4 vCPUs (Intel Xeon).", "r²SCAN+rVV10 single point (11 atoms, 150 k-points): 73 s on 4 vCPUs (Intel Xeon).", "Together these used 21 vCPU-minutes."]}}